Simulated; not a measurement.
{"formula": "MgV2I6", "space_group": "C2/m", "property": "refractive index and optical absorption", "method": {"name": "r²SCAN+U+rVV10 by independent particles, moved to HSE06's gap, without excitons, local fields, phonons or spin–orbit coupling", "program": "dft", "known_error": "We have no test on magnets, and in our tests on 54 other crystals with direct gaps over 1.2 eV, it missed the refractive index measured below the gap by 3% on average."}, "notes": ["In a magnet one shift for all transitions is crude, and those within an ion's own shell, which colour many such crystals, are missing. Local fields would lower the index and the absorption most for light polarised perpendicular to its layers. In our tests on four layered semiconductors, that index less the one within the layers was 0.2 to 0.6 too high, so a large birefringence may be half the real one, and a small one many times too small or of the wrong sign. If p, d or f levels of I form a band edge, spin–orbit coupling mixes them, which can brighten a weak or forbidden transition, though not one that parity forbids, and can shrink the spread between polarisations.", "The onsets share the error of HSE06's gap. In our tests on 44 magnetic insulators of 3d metals, HSE06 missed the measured gap, mostly an edge of absorption, by 0.7 eV on average, and was usually too wide.", "The remaining notes are on the crystal's structure and ground state.", "In our tests on five chlorides and bromides, the gap in r²SCAN with a U was up to 1.5 eV too narrow.", "r²SCAN+U+rVV10 can choose the wrong magnetic order, or give one to a crystal that really has none."], "structure": {"cell": {"a": 18.047, "b": 4.116, "c": 8.313, "beta": 104.12}, "sites": [["Mg", "2a", 0, 0, 0], ["V", "4i", 0.3335, 0, 0.6668], ["I", "4i", 0.1662, 0, 0.0925], ["I", "4i", 0.1699, 0, 0.5748], ["I", "4i", 0.4974, 0, 0.7512]], "relaxed_in": "r²SCAN+U+rVV10 (U = 1 eV on V)", "starting_structure": "a calculated one from the Alexandria database"}, "values": {"refractive_index_at_long_wavelengths": 2.09, "electronic_permittivity": 4.37, "refractive_index_at_589_nm": 2.16, "refractive_index_at_589_nm_by_polarisation": {"at 35° from c": 2.11, "at 49° from a": 2.18, "along b": 2.18}, "birefringence_at_long_wavelengths": 0.064, "birefringence_at_589_nm": 0.076, "abbe_number": 23, "onset_of_direct_absorption_at_1_per_μm_eV": 3.76, "onset_above_band_gap_eV": 0.03, "onset_of_direct_absorption_at_10_per_μm_eV": 4.8, "direct_absorption_at_589_nm_per_μm": 0, "efficiency_of_an_ideal_solar_cell_0.5_μm_thick_by_direct_absorption_percent": 0.3}, "ground_state": {"method": "r²SCAN+U+rVV10", "program": "dft", "energy_above_hull_meV_per_atom": 0, "magnetic_order": "antiferromagnetic"}, "notes_on_the_results": {"notes": ["Every transition is moved up by 0.95 eV, which makes the least direct gap 3.73 eV, as in HSE06. That is also its band gap.", "The transition across r²SCAN+U+rVV10's least direct gap is weak: its Kane energy 2|p|²/m is 0.21 eV, as a mean over polarisations. That is summed over the 2 transitions within about 0.03 eV of the lowest. The first transition at that point whose mean Kane energy is 1 eV or more lies 1.58 eV higher.", "Some polarisation reaches 1 per μm at 3.74 eV, and at 3.93 eV all of them do, a spread of 0.19 eV. The first polarisation lies at 5° from c and the last perpendicular to the bc plane, 86° apart.", "Up to 11 eV, the mean ε₂, smoothed by 0.1 eV, has peaks of 0.87 at 4.2 eV, 6.6 at 6.6 eV and 8.1 at 8.7 eV."]}, "run_times": {"this_property": ["HSE06 single point with band energies (18 atoms, 15 k-points, bands at 9 k-points, spin-polarised): 80 s on 32 vCPUs (Intel Xeon).", "r²SCAN+U+rVV10 single point with independent-particle optics (18 atoms, 72 k-points, 261 bands, k·p interpolation between the k-points, spin-polarised): 3.3 min on 16 vCPUs (Intel Xeon).", "r²SCAN+U+rVV10 single point with independent-particle optics (18 atoms, 72 k-points, 1 k-point for the optics, 62 empty bands, spin-polarised): 36 s on 16 vCPUs (AMD EPYC).", "Together these used 1.7 vCPU-hours."]}}